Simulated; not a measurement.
{"formula": "NaCuMnSe2S", "space_group": "Cmcm", "property": "Bader charges", "method": {"name": "r²SCAN, with Bader's analysis of the density", "program": "our DFT code", "known_error": "In our tests on over 100 crystals, our DFT code's and VASP's mean charges of an element differed by 0.01 e in the median, and by about 0.3 e at most, in perchlorates, where our DFT code's match a calculation with all the electrons."}, "notes": ["A Bader charge is not an oxidation state: in a salt it's usually smaller, and in an alloy it also counts how the atoms share the space.", "Our own script averages the atoms' charges, and gives any maximum of the density on a bond between two like atoms of a non-metal or metalloid to those atoms.", "Electrons between the atoms, as in an electride, count as an atom's unless the density has a maximum there.", "The remaining notes are on the crystal's structure and ground state.", "Without a U, r²SCAN can turn an insulating sulfide or selenide with moments into a metal, as r²SCAN did GaV₄S₈ in our tests, though most such metals had no gap in HSE06 either.", "r²SCAN can give a metal moments that are too large, or that the real one lacks, and can choose the wrong order."], "values": {"mean_charges_e": {"Na": 0.87, "Cu": 0.48, "Mn": 1.22, "Se": -0.81, "S": -0.94}, "mean_basin_volumes_Å3": {"Na": 9.7, "Cu": 12.7, "Mn": 10.7, "Se": 29.5, "S": 24.1}}, "structure": {"cell": {"a": 3.661, "b": 12.951, "c": 9.812}, "sites": [["Na", "4c", 0, 0.2633, 0.25], ["Cu", "4c", 0, 0.543, 0.25], ["Mn", "4a", 0, 0, 0], ["Se", "8f", 0, 0.3665, 0.5395], ["S", "4c", 0, 0.9404, 0.25]], "relaxed_in": "r²SCAN", "starting_structure": "a calculated one from the Open Quantum Materials Database"}, "ground_state": {"method": "r²SCAN", "program": "our DFT code", "energy_above_hull_meV_per_atom": 50, "magnetic_order": "ferromagnetic"}, "run_times": {"this_property": ["Our DFT code, r²SCAN single point with Bader charges (12 atoms, 432 k-points, spin-polarised): 53 s on 16 vCPUs (Intel Xeon)."]}}